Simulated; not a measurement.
{"formula": "La2Cl3", "space_group": "C2/m", "property": "band gap", "method": {"name": "HSE06, without phonons or spin–orbit coupling, but for the values that name the coupling", "program": "dft", "known_error": "In our tests on 27 semiconductors to which it gave under 1 eV, HSE06 missed the measured gap by 0.2 eV on average."}, "notes": ["HSE06's band edges were sought on its k-mesh, at points where the ground state's bands lie at or near their edges, and where its own levels pointed to a narrower gap. So a place that symmetry doesn't fix is usually taken from those bands, and is only rough.", "Coordinates of k are in the reciprocal axes of the conventional cell."], "structure": {"cell": {"a": 15.604, "b": 4.15, "c": 10.523, "beta": 115.93}, "sites": [["La", "4i", 0.0936, 0, 0.4433], ["La", "4i", 0.3599, 0, 0.1983], ["Cl", "4i", 0.1557, 0, 0.013], ["Cl", "4i", 0.2701, 0, 0.3828], ["Cl", "4i", 0.4483, 0, 0.7688]], "relaxed_in": "r²SCAN+rVV10", "starting_structure": "a calculated one, made by putting other elements into a structure from the Materials Project or the Crystallography Open Database and relaxing it with the learned potential PET-OMat"}, "values": {"band_gap_eV": 0.8, "gap_type": "indirect", "valence_top_at": "near k = (0.03, 0.43, −0.47)", "conduction_bottom_at": "zone-boundary point k = (1, 0, −0.5)", "least_direct_gap_eV": 0.93, "least_direct_gap_at": "zone-boundary point k = (1, 0, −0.5)", "band_gap_with_spin_orbit_eV": 0.8}, "ground_state": {"method": "r²SCAN+rVV10", "program": "dft", "energy_above_hull_meV_per_atom": 47, "band_gap_eV": 0.34, "magnetic_order": "none"}, "notes_on_the_results": {"notes": ["Spin–orbit coupling doesn't change the gap in r²SCAN on this structure, and so is taken not to change HSE06's."]}, "run_times": {"this_property": ["HSE06 single point with band energies (10 atoms, 54 k-points, bands at 8 k-points): 38 s on 16 vCPUs (Intel Xeon).", "r²SCAN single point, 2 runs (10 atoms): 9 s (36 k-points) and 24 s (144 k-points) on 4 vCPUs (Intel Xeon).", "r²SCAN single point with band energies, 2 runs (10 atoms, 96 k-points): 6 s (bands at 133 k-points) and 11 s (bands at 40 k-points) on 16 vCPUs.", "r²SCAN single point with band energies (10 atoms, 96 k-points, bands at 15 k-points): 24 s on 4 vCPUs (Intel Xeon).", "r²SCAN+SOC single point with band energies (10 atoms, 54 k-points, with a search for the band edges over many further k-points): 30 s on 16 vCPUs (Intel Xeon).", "Together these used 26 vCPU-minutes.", "Of these, the runs added for a study of the band edges with spin–orbit coupling (methods run: r²SCAN, r²SCAN+SOC) used 16 vCPU-minutes.", "A calculation may also rest on runs that weren't added for it."]}}